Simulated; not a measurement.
{"formula": "BaSr2Al9", "space_group": "R-3m", "property": "optical response and colour of a metal", "method": {"name": "r²SCAN", "program": "dft", "known_error": "In our tests on 21 metals, its reflectance near 633 nm missed the measured one by 4 percentage points in the median, but by 19 to 28 in copper, TiN and AuAl₂, and in an earlier test by 38 in VN."}, "notes": ["The spectrum is that of independent particles, without local fields or spin–orbit coupling. The free electrons' damping isn't calculated, but taken as 0.1 eV. The transitions between bands are smeared by 0.1 eV, and their lifetimes, which would smooth peaks and dips, are left out.", "A reflectance is a flat surface's at normal incidence, and the colour is that of its mirror reflection in daylight. They and ε are means over polarisations. The film is free-standing and has that mean ε, and the sunlight is AM1.5G. The sphere is far smaller than the wavelength, and a value for a range is a mean over photon energy. The dip is the lowest clear local minimum from 390 to 750 nm, and its place is only rough.", "The lowest plasmon is taken as the first energy at which ε₁ rises through zero with an ε₂ under 2, or under 5 if that zero is sharp. The strongest peak of energy loss can lie far higher. Over 8 eV ε₁ often grazes zero, so the plasmon can be many eV wide, and another zero could have counted. Its energy hasn't been tested against measurement."], "values": {"unscreened_plasma_energy_of_free_electrons_eV": 3.83, "polarisation_of_plasmon_and_onset": "none, as they are those of the mean ε", "lowest_plasmon_eV": 12.42, "interband_onset_eV": null, "reflectance_percent": {"450 nm": 65, "550 nm": 63, "633 nm": 66, "650 nm": 66}, "permittivity_at_633_nm": {"ε1": -11, "ε2": 26}, "dip_in_reflectance": {"wavelength_nm": 410, "reflectance_percent": 62}, "interband_ε2": {"0.5 eV": 100, "0.75 eV": 81, "1 eV": 50, "1.25 eV": 40, "1.5 eV": 32, "2 eV": 25, "3 eV": 14, "5 eV": 3.6}, "plasmonic_quality_−ε1/ε2_at_633_nm": 0.42, "colour_CIELAB": {"L*": 84, "a*": 1, "b*": -1, "C*": 1}, "sunlight_absorbed_by_an_opaque_piece_percent": 32, "daylight_through_a_10_nm_film_percent": 18, "width_of_hyperbolic_range_eV": 0.0, "absorption_of_a_small_sphere_in_water_um2_per_um3": {"400 to 700 nm": 13, "700 to 1350 nm": 3.8}, "mean_interband_ε2_from_800_to_2500_nm": 58}, "structure": {"cell": {"a": 5.896, "c": 26.973}, "sites": [["Ba", "3a", 0, 0, 0], ["Sr", "6c", 0, 0, 0.1418], ["Al", "3b", 0, 0, 0.5], ["Al", "6c", 0, 0, 0.3356], ["Al", "18h", 0.163, 0.837, 0.2523]], "relaxed_in": "r²SCAN", "starting_structure": "a calculated one from the Alexandria database"}, "ground_state": {"method": "r²SCAN", "program": "dft", "energy_above_hull_meV_per_atom": 52, "magnetic_order": "none"}, "notes_on_the_results": {"notes": ["With the transitions between bands, the lowest plasmon lies at 12.42 eV, where the mean ε₁ rises through zero and ε₂, with the free electrons' part, is 0.17.", "The mean ε₂ of the transitions between bands is already over 1 at 0.3 eV, the lowest energy that is looked at, so no onset is given. A clear window, in which it stays under 1 just above the plasmon, is looked for only where the plasmon lies under 5 eV.", "At 633 nm, depending on the polarisation, it reflects 65% across c and 68% along c, a contrast of 3 points.", "The absorption of a small sphere of it in water has no strong, clear peak between 0.5 and 5 eV, but rises to 101 μm² per μm³ by 5 eV. The sphere's plasmon needs ε₁ near −3.5 and a small ε₂."]}, "run_times": {"this_property": ["r²SCAN single point with independent-particle optics (12 atoms, 256 k-points, 124 bands, k·p interpolation between the k-points): 80 s on 4 vCPUs (AMD EPYC)."]}}